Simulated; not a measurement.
{"series": "Impurities in place of the oxide's cation beside the boundary between the oxides, in the film of interface 1, in a stack of amorphous HfO₂ and amorphous SiO₂ between TiN(001) electrodes with 1.7 more O per nm², by the element", "what_changes": "the element", "about": "These values are gathered from the members' own records, and the series may have further members that aren't given here. A pair of members is compared in the methods that have both. The methods disagree on it if two put it in opposite orders, each by more than any stated margin, and it's otherwise too close to tell if one is within that margin. Signs are counted likewise. A percentage is null where the mean size is within the margin. Agreement between methods doesn't show that they're right.", "quantities": [{"quantity": "the formation energy at the electrode's Fermi level, with atoms from their elements, in eV", "methods_and_checks": ["Plane-wave PAW DFT, with waves that fade out about a cutoff of 510 eV and end at 561, a shifted 2×2×1 k-mesh and 0.2 eV of Gaussian smearing, extrapolated to none. The meta-GGA r²SCAN relaxed all the atoms, and so did the screened hybrid HSE06 for a defect that was put over 3.5 Å into the oxide. The other values, with the meta-GGA LAK's and the GGA PBEsol's, are single points on r²SCAN's structures. Each functional's last run had a search for lower electronic states, and a free spin unless a note says otherwise. A hybrid gives the oxide the widest gap of these, and is the least suited to the metal. Against 10 measured barriers for electrons, in stacks with stoichiometric interfaces, HSE06 was 1.34 eV off on average (42% of their size), mostly too low. That failed our check, as it did no better between like cases than predicting no change. Against 8 measured barriers for electrons, in stacks with oxidised interfaces, HSE06 was 0.80 eV off on average (25% of their size), mostly too low. That failed our check, as it did no better between like cases than predicting no change. A defect's shift of the barrier had the measured sign in 9 of 9 cases in HSE06, as a median over sites, though 7 of those medians were under 0.1 eV. No formation energy or size of a shift was checked. The cell is neutral, so any charge on the defect comes from the electrodes, whose Fermi level sets it. Every value is for this cell's 8.6 × 10¹³ defects per cm², with no correction to a lone defect. Inside the oxide that density favours smaller charges, lowers a positive defect's levels and raises a negative one's. No value has vibrations or temperature. The clean stack has fields of its own, which a charged defect feels: its bands fall towards the boundary between the oxides from both sides, by about 1.2 eV through the SiO₂. The site lies 11.3 Å from the electrode's outer plane at interface 1 and 0.9 Å from the boundary between the oxides, in the amorphous HfO₂, where Hf215 had six O."], "members": [{"member": "Al", "note": "Its charge state is −1 in HSE06, LAK and r²SCAN. In HSE06 and r²SCAN the bonding also changed over 5 Å from the defect (9 bonds), which is particular to this model, and the bands' shifts include that dipole. Atoms there moved by up to 1.1 Å, so in another cell the energy could differ by half an eV or more. By a continuum model that is good to about a factor of two, with a charge of −1 its periodic copies raise the formation energy by roughly 0.1 eV, against a lone defect's between the same electrodes. So the bands' shifts may include about that much of the stack's own rearrangement.", "HSE06": 0.4, "LAK": 0.16, "r²SCAN": 0.44}, {"member": "La", "note": "Its charge state is −1 in HSE06, LAK and r²SCAN. In HSE06 and r²SCAN the bonding also changed over 5 Å from the defect (9 bonds), which is particular to this model, and the bands' shifts include that dipole. ", "HSE06": -1.59, "LAK": -1.76, "r²SCAN": -1.6}, {"member": "Ti", "note": "Its charge state is −1 in HSE06, LAK and r²SCAN. In HSE06 and r²SCAN the bonding also changed over 5 Å from the defect (7 bonds), which is particular to this model, and the bands' shifts include that dipole. ", "HSE06": 0.03, "LAK": 0.28, "r²SCAN": 0.51}], "agreement": {"margin": 0.05, "all methods": {"on_each_member's_sign": {"agree": 2, "disagree": 0, "too_close_to_tell": 1}, "on_each_pair's_order": {"agree": 2, "disagree": 1}}, "LAK against HSE06": {"on_each_member's_sign": {"agree": 2, "disagree": 0, "too_close_to_tell": 1}, "on_each_pair's_order": {"agree": 2, "disagree": 1}, "mean_difference": -0.0533, "mean_absolute_difference_as_percent_of_the_mean_size": 32.7, "mean_absolute_difference_in_changes_between_members_as_percent_of_their_mean_size": 24.6}, "r²SCAN against HSE06": {"on_each_member's_sign": {"agree": 2, "disagree": 0, "too_close_to_tell": 1}, "on_each_pair's_order": {"agree": 2, "disagree": 1}, "mean_difference": 0.17, "mean_absolute_difference_as_percent_of_the_mean_size": 26.2, "mean_absolute_difference_in_changes_between_members_as_percent_of_their_mean_size": 24.6}}}]}